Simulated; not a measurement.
{"formula": "GeO2", "space_group": "C2", "property": "band gap", "method": {"name": "HSE06, without phonons or spin–orbit coupling, but for the values that name the coupling", "program": "dft"}, "notes": ["Coordinates of k are in the reciprocal axes of the conventional cell."], "values": {"band_gap_eV": 5.62, "gap_type": "indirect", "valence_top_at": "zone-boundary point k = (0, 1, 0)", "conduction_bottom_at": "Γ", "least_direct_gap_eV": 5.72, "least_direct_gap_at": "Γ", "band_gap_with_spin_orbit_eV": 5.62}, "measured": ["Measured on GeO2 (rutile, P42/mnm): band gap 4.68 eV (10 K, optical absorption).", "Measured on GeO2 (rutile, P42/mnm): band gap 4.68 eV."], "structure": {"cell": {"a": 5.175, "b": 8.785, "c": 8.563, "beta": 93.3}, "sites": [["Ge", "4c", 0.042, 0, 0.1875], ["Ge", "4c", 0.0474, 0.6654, 0.3148], ["O", "2a", 0, 0.0759, 0], ["O", "2b", 0, 0.7378, 0.5], ["O", "4c", 0.0485, 0.809, 0.8172], ["O", "4c", 0.1283, 0.1138, 0.6871], ["O", "4c", 0.1356, 0.505, 0.7393]], "relaxed_in": "r²SCAN", "starting_structure": "a calculated one from the Alexandria database"}, "ground_state": {"method": "r²SCAN", "program": "dft", "energy_above_hull_meV_per_atom": 82, "band_gap_eV": 4.39, "magnetic_order": "none"}, "notes_on_the_results": {"notes": ["Spin–orbit coupling doesn't change the gap in r²SCAN on this structure, and so is taken not to change HSE06's.", "The remaining notes are on the crystal's structure and ground state.", "The crystal lies 82 meV per atom above another structure of this formula, one from the Materials Project in space group P4_2/mnm."], "on_the_method": {"known_error": "In our tests on crystals other than halides to which it gave 4 to 6 eV, HSE06 missed 14 measured band gaps by 0.4 eV on average, nearly always too narrow, and 28 edges of absorption by as much, either way."}}, "run_times": {"this_property": ["HSE06 single point with band energies (12 atoms, 30 k-points, bands at 4 k-points): 23 s on 16 vCPUs (AMD EPYC).", "r²SCAN+SOC single point with band energies (12 atoms, 48 k-points, with a search for the band edges over many further k-points): 25 s on 16 vCPUs (AMD EPYC).", "Together these used 13 vCPU-minutes.", "Of these, the runs added for a study of the band edges with spin–orbit coupling (methods run: r²SCAN+SOC) used 6.7 vCPU-minutes.", "A calculation may also rest on runs that weren't added for it."]}}